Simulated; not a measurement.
{"formula": "PbAlO(BO3)", "space_group": "Pnma", "property": "a first look at the mean thermal expansion and, from orthorhombic up, each axis's", "method": {"name": "quasi-harmonic phonons in a learned potential, starting from the crystal as relaxed in r²SCAN", "program": "the learned potential PET-OMAD", "settings": {"potential": "PET-OMAD"}, "run_in": "PET-OMAD", "in_general": "The potential, not DFT, relaxes the crystal, whose phonons are calculated with it pulled and pushed. Grüneisen's relation gives the expansion, at the volume of 0 K. A potential's phonons can change erratically with strain. Which axis expands most is often wrong. The potential gives the forces and stresses. Our own scripts relax the crystal and take its compliance and force constants by finite differences, phonopy interpolates those, and the scripts sum over the modes.", "caveats": ["In our test PET-OMAD ranked the axes rightly for only 11 of 22 crystals. It leaves out electrons, spins, defects, melting and other changes of phase, and any anharmonicity beyond the modes' shift with strain."]}, "structure": {"cell": {"a": 7.026, "b": 5.747, "c": 8.044}, "sites": [["Pb", "4c", 0.0688, 0.25, 0.362], ["Al", "4a", 0, 0, 0], ["B", "4c", 0.271, 0.25, 0.7571], ["O", "4c", 0.1642, 0.25, 0.9005], ["O", "4c", 0.4022, 0.25, 0.3888], ["O", "8d", 0.1729, 0.5437, 0.1842]], "relaxed_in": "r²SCAN", "starting_structure": "a measured one from the Crystallography Open Database"}, "values": {"mean_linear_thermal_expansion_at_300_K_by_a_learned_potential_in_10⁻⁶/K": null, "mean_linear_thermal_expansion_from_300_to_1000_K_by_a_learned_potential_in_10⁻⁶/K": null, "mean_Grüneisen_parameter_at_300_K_by_a_learned_potential": null, "thermal_pressure_coefficient_at_300_K_by_a_learned_potential_in_MPa/K": null, "Reuss_bulk_modulus_at_300_K_by_a_learned_potential_in_GPa": null, "heat_capacity_at_constant_pressure_at_300_K_by_a_learned_potential_in_J/(K·mol_of_atoms)": null, "thermal_expansion_along_a_at_300_K_by_a_learned_potential_in_10⁻⁶/K": null, "thermal_expansion_along_b_at_300_K_by_a_learned_potential_in_10⁻⁶/K": null, "thermal_expansion_along_c_at_300_K_by_a_learned_potential_in_10⁻⁶/K": null}, "notes_on_the_results": {"notes": ["Thermal expansion, quasi-harmonic to first order, in the learned potential PET-OMAD, which learned PBEsol. The potential itself relaxed the crystal, to 11.46 Å³ per atom, and every value here is for that structure, which DFT didn't relax. The expansion isn't settled, since some modes change so steeply with strain that the approximation fails by 300 K, as it does near a soft mode or in a very anharmonic crystal. Taken at face value it gives a mean linear coefficient of 29.6 × 10⁻⁶/K. The numbers that follow may be far off, and aren't counted as results. The phonons are on a dense mesh, with the crystal pulled and pushed a little. The axes are those of its cell in Pnma, with a = 6.89, b = 5.75 and c = 8.09 Å. The values along them are very unsure: the length of our pulls alone can part two equivalent directions by 10 × 10⁻⁶/K, as it did when hcp Zr was treated as orthorhombic. In our test PET-OMAD ranked the axes rightly for only 11 of 22 crystals. It leaves out electrons, spins, defects, melting and other changes of phase, and any anharmonicity beyond the modes' shift with strain.", "At 300 K the mean linear coefficient is 29.6 × 10⁻⁶/K: 105 along a, 16.5 along b and −32.5 along c. That is for the cell about which the crystal was pulled, since its energy at 0 K has no minimum near enough to be trusted."]}, "run_times": {"this_calculation": ["The learned potential PET-OMAD, relaxation (28 atoms): 13 s on 4 vCPUs (Intel Xeon).", "The learned potential PET-OMAD, relaxation, and quasi-harmonic phonons in supercells (28-atom unit cell): 9.7 min on 4 vCPUs (AMD EPYC).", "Together these used 39 vCPU-minutes."]}}